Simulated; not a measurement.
{"what": "Modifying a surface, as before an etch: added HBr, on bare hexagonal La₂O₃(0001)", "coverage": "14 HBr molecules in the cell, which is 11.6 per nm², or 14/9 for each (1×1) cell of the unreconstructed face", "series": "The coverage changes, through 1, 2, 4, 7, 9 and 14 in the cell.", "method": "Plane-wave PAW DFT in our DFT code, with a smooth cutoff centred on 570 eV, a Γ-centred 2×2 mesh, a dipole correction, and Gaussian smearing of 0.02 eV, extrapolated to zero. Slabs and gases were relaxed in r²SCAN+rVV10. RPBE, rev-vdW-DF2 and HSE06 are single points on the r²SCAN+rVV10 structures and lattice, and of those only rev-vdW-DF2 has dispersion. The cell keeps the untreated lattice, so a modified layer can be strained. Energies have no zero-point, thermal or spin–orbit terms, and none is a barrier. Each slab's energy had a search for lower electronic states, spin-polarised ones included (a lighter one in HSE06). Each gas is the lowest of a few shapes, in each functional's own lowest spin, which needn't be the measured ground state.", "starting_surface": "La₃₆O₅₄, over 120.3 Å². The slab was cut from the bulk crystal, with 2 layers of five planes, of which the lowest is held. Its back is bare and relaxed.", "search": "Basin hopping with short anneals, on the learned potentials PET-MAD-XS and PET-MAD-S (1.6), which have no spin, tried 14,482 structures, with the added atoms on the surface, in its bonds and beneath it. From the lowest, 400 more were tried on another learned potential. The lowest structures at a neighbouring coverage (after a further search) and with other added elements were also tried here, first on a learned potential. The structure shown was missed by this coverage's own search, and found by a further search from a neighbouring coverage's lowest. The surface's own atoms could move, but none was added or lost. A structure didn't count if a molecule had come off (but for a hydride that hydrogen bonds hold), if two like added atoms had bonded, if one lay among the held atoms, or if it stood over 6 Å above the starting top. DFT calculated 24 of them and relaxed 16, with PET-MAD-S choosing the optimiser's steps. The lowest in this cell needn't be the real surface's form, nor one that it can reach.", "known_errors": "This surface's values haven't been checked against measurements. On elemental metals, r²SCAN+rVV10 overbound 14 measured adatoms by a mean 12% of their bonds (0.41 eV), and RPBE erred by 5%. Against nine measured enthalpies of reactions among main-group gases, the bare electronic energies were off by a mean 2% (0.16 eV) in r²SCAN+rVV10, 8% in RPBE, 5% in rev-vdW-DF2 and 2% in HSE06. Against four of tungsten's fluorides, which also lack spin–orbit coupling, r²SCAN+rVV10 overbound by a mean 7% (0.9 eV). Removal energies haven't been checked against measurements, and aren't etch rates. They can jump by several eV between coverages, with how well the hole heals. Of about 1,600 whose remaining atoms another calculation also reached, a fifth were over 10% lower with the rest in its lowest known form. RPBE's removal energies can be far below the others'. In one test each on Si, TiN and HfO₂, relaxing the slabs in RPBE at its own volume raised them by 1, 5 and 19% (up to 0.65 eV), which closed under a fifth of that difference. A second search, twice as hard and from another seed, ended over 0.05 eV a cell above or below the first in 3 of 78 plain overlayers, and in 33 of 76 rebuilt layers. Those 33 differed by a median 3% of the mean reaction energy (0.04 eV), and four by over 10%. On the same structures and one k-point, VASP differed from our DFT code by a mean 0.7% in both 173 reaction energies (0.01 eV) and 100 removal energies (0.03 eV). Lower structures can still have been missed. A rebuilt layer's shift of levels depends on the structure that its search ended in, which all the methods share. In 76 such layers a second search moved it by a mean 22% (0.24 eV) in r²SCAN+rVV10, and by up to 2 eV, with a change of sign. It moved 78 plain overlayers' shifts by a mean 4%, and seven of those by 0.05 to 0.5 eV.", "lowest_structure_in_r²SCAN+rVV10": "Back bonds broken in the cell: 34. Added atoms that lie beneath a neighbour, other than H on N, O or a halogen: 6. Atoms other than H, N, O, S and halogens that lie over 1.2 Å from the starting places that they best match: 9 La (up to 5.2 Å; 9 lifted by over 1.5 Å, and at most 4.8). With so many moved, another matching of the atoms could give far fewer broken and new bonds. Still whole: 0 of the 14 HBr. New bonds among the surface's own atoms: 5 La–O. The added atoms have parted a group of 23 of its own atoms from the rest, so which atom came from where is unsure.", "reaction_energies_eV (negative is downhill)": [{"reaction": "HBr(g) → HBr(surface, split or whole)", "mean_from_the_starting_surface": {"r²SCAN+rVV10": -2.14, "RPBE": -1.53, "rev-vdW-DF2": -1.9, "HSE06": -2.0}, "methods_on_its_sign": "they agree", "mean_from_9_to_14_in_the_cell": {"r²SCAN+rVV10": -1.87, "RPBE": -1.12, "rev-vdW-DF2": -1.63, "HSE06": -1.63}}], "taking_off_an_atom": {"about": "The energy to take one atom of the surface into the gas, alone or with ligands from within 5 Å. PET-MAD-S ranked up to 12 unlike atoms that have enough within that reach, mostly with only their own and the nearest others, and DFT relaxed what the easiest of those left behind. That had no further search, so each value is an upper bound on its reaction's energy in this cell. A lone atom was taken from a modified site. Bonds and moves are net changes, since a like atom can drop into the hole. Only these products were tried.", "from_this_surface": [{"leaves_as": "LaBr₃(g)", "its_unpaired_electrons_in_r²SCAN+rVV10": 0, "energy_eV": {"r²SCAN+rVV10": 6.08, "RPBE": 3.03, "rev-vdW-DF2": 5.5, "HSE06": 4.6}, "methods_on_the_sign": "they agree", "bonds_cut": {"La–O": 3, "La–Br": 7}, "net_bonds_gained_by_the_rest": {"La–O": 1}, "its_ligands": "It had 3 of its 3 ligands already.", "atoms_tried": 9, "largest_move_of_the_rest_Å": 2.22, "with_the_rest_in_its_lowest_known_form": {"about": "Another calculation reached a lower structure of the remaining atoms, by taking LaBr₃ off the surface with added HBr (14 in the cell), in another structure of that surface. Getting there from this one may take several hops, which weren't calculated.", "energy_eV": {"r²SCAN+rVV10": 5.06, "RPBE": 3.26, "rev-vdW-DF2": 4.71, "HSE06": 4.29}}}, {"leaves_as": "H₂O(g)", "its_unpaired_electrons_in_r²SCAN+rVV10": 0, "energy_eV": {"r²SCAN+rVV10": 1.37, "RPBE": 0.56, "rev-vdW-DF2": 1.2, "HSE06": 0.96}, "methods_on_the_sign": "they agree", "bonds_cut": {"La–O": 2, "O–H": 1}, "its_ligands": "It had 1 of its 2 ligands, and took 1 from other atoms.", "atoms_tried": 12, "largest_move_of_the_rest_Å": 1.4}]}, "the_modified_layer": {"about": "All in r²SCAN+rVV10, as means over each group. For the surface's own atoms, two numbers are the values before and after the modification. Bonds are judged by distance. A back bond joins two of the starting surface's atoms, other than H and terminal groups, and counts as broken once it's 25% longer or another atom has gone into it. ICOHP (more negative for a stronger covalent bond, and not a bond energy) and the bond order ICOBI come from our DFT code's own, still provisional projection, and compare only between bonds of the same elements. Bader's charges are left out where their basins are in doubt. Löwdin's depend on the projection, and show only trends. An H on an anion can lie near enough to La to count as bonded to it, here and in the removals, which is only a contact.", "added_atoms": [{"atoms": "8 Br, bonded to 3 La", "height_over_those_Å": 1.91, "Bader_charge_e": -0.73, "Löwdin_charge_e": -0.32, "Br–La": {"length_Å": 3.169, "range_Å": [3.07, 3.43], "ICOHP_eV": -2.01, "ICOBI": 0.34}}, {"atoms": "3 Br, bonded to 4 La, with at least one of those over 0.6 Å above it", "height_over_those_Å": 0.81, "Bader_charge_e": -0.74, "Löwdin_charge_e": -0.27, "Br–La": {"length_Å": 3.208, "range_Å": [3.09, 3.38], "ICOHP_eV": -1.83, "ICOBI": 0.28}}, {"atoms": "1 Br, bonded to 1 La, with at least one of those over 0.6 Å above it", "height_over_those_Å": -2.55, "Bader_charge_e": -0.74, "Löwdin_charge_e": -0.47, "Br–La": {"length_Å": 3.249, "ICOHP_eV": -1.75, "ICOBI": 0.29}}, {"atoms": "1 Br, bonded to 3 La, with at least one of those over 0.6 Å above it", "height_over_those_Å": -1.56, "Bader_charge_e": -0.75, "Löwdin_charge_e": -0.34, "Br–La": {"length_Å": 3.193, "range_Å": [3.1, 3.29], "ICOHP_eV": -1.96, "ICOBI": 0.33}}, {"atoms": "1 Br, bonded to 2 La, with at least one of those over 0.6 Å above it", "height_over_those_Å": -2.2, "Bader_charge_e": -0.73, "Löwdin_charge_e": -0.42, "Br–La": {"length_Å": 3.269, "ICOHP_eV": -1.56, "ICOBI": 0.26}}, {"atoms": "14 H, bonded to 1 O", "height_over_those_Å": 0.02, "Bader_charge_e": 0.58, "Löwdin_charge_e": 0.38, "H–O": {"length_Å": 0.969, "ICOHP_eV": -9.28, "ICOBI": 0.78}}], "lowest_and_highest_added_atom_over_the_starting_top_Å": [-1.54, 5.35], "mean_distance_to_the_nearest_like_added_atom_Å": {"H": 3.07, "Br": 3.79}, "the_surface's_atoms": [{"atoms": "2 La, bonded to 1 Br of the added atoms", "rise_Å": 0.04, "Bader_charge_e": [2.08, 2.14], "change_of_Löwdin_charge_e": 0.04, "back_bonds_an_atom": {"before": 7.0, "kept": 6.0, "broken": 1.0}, "kept_back_bonds": {"to": "O", "length_Å": [2.49, 2.447], "ICOHP_eV": [-3.25, -3.31], "ICOBI": [0.458, 0.457]}}, {"atoms": "5 La, bonded to 2 Br of the added atoms", "rise_Å": -0.01, "Bader_charge_e": [2.08, 2.09], "change_of_Löwdin_charge_e": -0.05, "back_bonds_an_atom": {"before": 7.0, "kept": 5.0, "broken": 2.0}, "kept_back_bonds": {"to": "O", "length_Å": [2.447, 2.392], "ICOHP_eV": [-3.48, -3.73], "ICOBI": [0.486, 0.517]}}, {"atoms": "3 lifted La, bonded to 2 Br of the added atoms", "rise_Å": 3.22, "Bader_charge_e": [2.09, 2.19], "change_of_Löwdin_charge_e": 0.02, "back_bonds_an_atom": {"before": 6.0, "kept": 4.7, "broken": 1.3, "new": {"O": 1.0}}, "kept_back_bonds": {"to": "O", "length_Å": [2.508, 2.481], "ICOHP_eV": [-3.43, -3.19], "ICOBI": [0.523, 0.44]}}, {"atoms": "1 La, bonded to 3 Br of the added atoms", "rise_Å": -0.01, "Bader_charge_e": [2.08, 2.05], "change_of_Löwdin_charge_e": -0.1, "back_bonds_an_atom": {"before": 7.0, "kept": 4.0, "broken": 3.0}, "kept_back_bonds": {"to": "O", "length_Å": [2.381, 2.35], "ICOHP_eV": [-3.84, -4.16], "ICOBI": [0.53, 0.6]}}, {"atoms": "3 lifted La, bonded to 3 Br of the added atoms", "rise_Å": 2.68, "Bader_charge_e": [2.09, 2.15], "change_of_Löwdin_charge_e": -0.05, "back_bonds_an_atom": {"before": 6.0, "kept": 4.0, "broken": 2.0, "new": {"O": 0.3}}, "kept_back_bonds": {"to": "O", "length_Å": [2.473, 2.461], "ICOHP_eV": [-3.68, -3.42], "ICOBI": [0.557, 0.481]}}, {"atoms": "3 lifted La, bonded to 4 Br of the added atoms", "rise_Å": 4.11, "Bader_charge_e": [2.09, 2.1], "change_of_Löwdin_charge_e": -0.1, "back_bonds_an_atom": {"before": 6.0, "kept": 3.0, "broken": 3.0, "new": {"O": 0.3}}, "kept_back_bonds": {"to": "O", "length_Å": [2.472, 2.422], "ICOHP_eV": [-3.68, -3.94], "ICOBI": [0.557, 0.571]}}, {"atoms": "4 O, bonded to 1 H of the added atoms", "rise_Å": -0.32, "Bader_charge_e": [-1.43, -1.35], "change_of_Löwdin_charge_e": 0.06, "back_bonds_an_atom": {"before": 6.0, "kept": 3.0, "broken": 3.0}, "kept_back_bonds": {"to": "La", "length_Å": [2.708, 2.502], "ICOHP_eV": [-2.07, -2.91], "ICOBI": [0.317, 0.385]}}, {"atoms": "10 lifted O, bonded to 1 H of the added atoms", "rise_Å": 3.11, "Bader_charge_e": [-1.4, -1.31], "change_of_Löwdin_charge_e": 0.01, "back_bonds_an_atom": {"before": 4.2, "kept": 2.5, "broken": 1.7, "new": {"La": 0.3}}, "kept_back_bonds": {"to": "La", "length_Å": [2.498, 2.531], "ICOHP_eV": [-3.5, -2.81], "ICOBI": [0.533, 0.387]}}], "broken_back_bonds_in_the_cell": 34}, "levels_eV": {"about": "The edges are the highest filled and lowest empty levels on the mesh, from the vacuum over the top face. The whole slab's are often states of its untreated back, so the upper half's take only levels with a third or more of their weight above about the starting slab's middle, and can jump by 1 eV or more as a level crosses that share. They are a thin slab's, which may be surface states, and aren't the bulk's ionisation energy or electron affinity.", "edges": {"r²SCAN+rVV10": {"before": {"whole_slab": [-5.77, -1.34], "upper_half": [-5.77, -1.35]}, "after": {"whole_slab": [-7.07, -3.48], "upper_half": [-7.07, -3.48]}}, "HSE06": {"before": {"whole_slab": [-6.39, -1.05], "upper_half": [-6.39, -1.05]}, "after": {"whole_slab": [-7.57, -3.08], "upper_half": [-7.57, -2.99]}}}, "rise_of_the_vacuum_level_over_the_held_atoms'_potential": {"r²SCAN+rVV10": 2.05, "RPBE": 2.0, "rev-vdW-DF2": 1.89, "HSE06": 2.08}}, "other_structures": {"others_that_r²SCAN+rVV10_relaxed_to_within_0.01_to_0.2_eV_a_cell": 2, "some_with_other_sites_or_bonds (which needn't be the next lowest)": [{"r²SCAN+rVV10_energy_above_this_one_eV_a_cell": 0.54, "added_atoms": "14 H bonded to 1 O; 5 Br bonded to 3 La; 4 Br bonded to 2 La; 1 Br bonded to 1 La, with at least one of those over 0.6 Å above it; 1 Br bonded to 2 La, with at least one of those over 0.6 Å above it; 1 Br bonded to 3 La, with at least one of those over 0.6 Å above it; 1 Br bonded to 4 La, with at least one of those over 0.6 Å above it; 1 Br bonded to 5 La, with at least one of those over 0.6 Å above it. Broken bonds of the surface's own: 38. New ones: 14."}, {"r²SCAN+rVV10_energy_above_this_one_eV_a_cell": 0.86, "added_atoms": "14 H bonded to 1 O; 5 Br bonded to 2 La; 5 Br bonded to 3 La; 3 Br bonded to 3 La, with at least one of those over 0.6 Å above it; 1 Br bonded to 5 La, with at least one of those over 0.6 Å above it. Broken bonds of the surface's own: 31. New ones: 7."}]}, "structure": {"about": "Relaxed in r²SCAN+rVV10, in Cartesian Å, and without its 45 deepest atoms.", "cell": [[11.786, 0.0, 0.0], [-5.893, 10.207, 0.0], [0.0, 0.0, 30.0]], "added": ["Br 0.86 8.60 17.62", "Br 1.44 1.28 17.53", "Br 6.86 2.04 17.38", "H 4.12 8.31 16.94", "Br 4.86 5.55 16.88", "Br -0.44 4.50 16.88", "Br -2.72 7.65 16.85", "H 10.43 1.97 16.59", "H 8.11 4.96 16.48", "H -0.38 10.02 13.98", "H 2.93 0.12 13.84", "Br 0.88 2.62 13.47", "H 3.92 4.27 13.04", "H 7.60 1.77 13.03", "H 1.63 8.78 13.00", "H 4.02 10.08 12.77", "Br -1.18 8.42 12.32", "Br 4.62 2.03 12.24", "H 7.44 4.63 12.19", "Br 3.87 6.73 10.92", "Br -1.95 3.43 10.90", "H 1.93 3.29 10.88", "Br 7.83 0.04 10.85", "Br 0.08 0.01 10.83", "H -0.18 6.94 10.78", "Br 7.80 6.82 10.76", "H 5.75 3.21 10.75", "H -1.90 10.16 10.74"], "others": ["La 4.18 0.37 16.50", "O 4.12 8.79 16.10", "La 2.42 3.96 15.81", "O 10.17 1.60 15.73", "O 4.09 2.40 15.67", "O 7.98 4.78 15.54", "La 8.22 0.09 15.43", "O 2.02 6.03 15.16", "La 0.08 7.11 15.04", "La -5.69 10.01 15.03", "O -0.13 9.94 14.92", "La 6.00 3.50 14.79", "O -3.28 9.84 14.63", "O 6.19 7.85 14.27", "La -2.03 3.65 14.27", "La 3.94 7.14 14.21", "O -1.49 5.78 14.05", "La -3.56 6.93 13.99", "O 7.81 1.97 13.95", "O 4.13 4.74 13.86", "O 1.85 8.35 13.83", "O 4.13 9.87 13.70", "O 7.53 4.72 13.14", "O 1.95 3.41 9.92", "O 0.01 6.73 9.85", "O 5.98 3.48 9.83", "O -2.01 10.20 9.77", "La 3.94 2.27 8.79", "La -0.06 9.03 8.73", "La 1.90 5.63 8.72", "La 0.05 2.28 8.69", "La 3.93 9.08 8.68", "La 7.80 2.30 8.67", "La -1.92 5.69 8.67", "La 5.87 5.61 8.66", "La -3.90 9.11 8.66", "O 9.83 1.12 8.08", "O 5.86 7.94 8.06", "O 2.01 7.96 8.06", "O 5.94 1.11 8.02", "O 3.91 4.58 8.02", "O 7.89 4.56 8.01", "O -0.04 4.50 8.00", "O 1.93 1.14 7.99", "O -2.00 7.90 7.99"]}, "run_times": ["r²SCAN+rVV10 relaxation of the starting surface in our DFT code, with other functionals' single points (90 atoms): 2,592 s on 16 vCPUs (Intel Xeon).", "r²SCAN+rVV10 relaxations of a gas in our DFT code, with other functionals' single points, 3 runs (2 to 4 atoms): 69 to 800 s each on 8 vCPUs (AMD EPYC).", "relaxations with the treatment undone, on the learned potential PET-MAD-S (1.6): 24 s on 16 vCPUs (AMD EPYC 9755).", "HSE06 single points in our DFT code, from r²SCAN+rVV10's states, 2 runs (90 to 118 atoms): 48 to 107 s each on one H100.", "basin hopping on the learned potentials PET-MAD-XS and PET-MAD-S (1.6), 4 runs (118 atoms): 3,191 to 5,599 s each on 16 vCPUs (AMD EPYC, Intel Xeon).", "random changes to structures, with no calculation, 2 runs: 6 s each on 4 vCPUs (AMD EPYC).", "relaxations with a learned potential, and not DFT, 5 runs (118 atoms): 3 to 31 s each on one shared H100.", "r²SCAN+rVV10 relaxations of a coverage's candidates in our DFT code, with other functionals' single points, 2 runs (118 atoms): 1,851 to 3,951 s each on 16 vCPUs (Intel Xeon, Intel Xeon 6975P-C).", "r²SCAN+rVV10 relaxations of the surfaces that products leave behind, in our DFT code, with other functionals' single points (114 atoms): 4,750 s on 16 vCPUs (AMD EPYC 9755)."]}